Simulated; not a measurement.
{"formula": "ZnTe", "space_group": "F-43m", "property": "a dopant's or impurity's charge states, levels and formation energy", "of": {"defect": "Ca on Zn's site"}, "series": ["Guests on Zn's site in ZnTe (F-43m)", "Ca on Zn's site in different crystals"], "results": {"r²SCAN+rVV10": {"method": {"name": "r²SCAN+rVV10 supercell at one k-point, searched from several starting structures in PBEsol, corrected for its size, and set against HSE06's band edges, with the energies of the states that are stable or nearly so from a larger supercell of 128 atoms", "program": "VASP 6.6.1 for the supercells and the alignment of the band edges, and our DFT code for the host's permittivities, gap in HSE06 and competing phases, with our own scripts for the search, the relaxations and the size correction", "known_error": "As it's run here, against 16 measured levels of s and p elements on a site (12 in Si or Ge), this method was 0.09 eV off on average, or 7% of the gap (34% at worst), where guessing mid-gap is 31% off. That passed our mark. It gave no value for 2 more. The tests of the method as it's run here weren't blind: the calculation, and our rules for which values count, were refined after results on those cases had been seen, though nothing was fitted to them. Formation energies were checked only for 8 interstitial 3d metals in Si, and were 0.43 eV (16%) from measured ones on average, and mostly too low.", "formation_energies": "They are VASP's, all lowered by 0.04 eV, which is our DFT code's difference from it on single points at a charge of 0, each with its own elements. That is because VASP's PAW files here are lighter."}, "values": {"host_band_gap_in_HSE06_eV": 2.32, "stable_charges": [0], "transition_levels": [], "formation_energy_with_fermi_level_at_valence_band_top_eV": {"0": 1.44}, "formation_energy_with_fermi_level_in_mid_gap_eV": 1.44, "growth_for_these_energies": {"favours_the_defect": "most", "chemical_potentials_from_elements_at_0_K_eV": {"Ca": -2.76, "Zn": 0.0}, "in_equilibrium_with": ["solid CaTe from the Materials Project"]}}, "bader_charges": {"method": "Bader's partition of r²SCAN+rVV10's density in our DFT code, on VASP's structures and spins, in units of e. They are usually much smaller than formal charges.", "by_the_cell's_charge": {"0": {"guest": 1.42, "atom_that_it_replaces": 0.6, "nearest_neighbours": [{"element": "Te", "count": 4, "mean_charge": -0.81, "in_the_perfect_crystal": -0.6}]}}}, "second_code": {"method": "Our DFT code repeated the stable states in r²SCAN+rVV10 as single points on VASP's structures and spins, with its own PAW files and its own energies of the elements. It then searched each for a lower electronic state, with the spin free and the atoms held. The structures, the band edges, any change in a larger supercell and any hydrogen-like estimate are taken from the first calculation, so those aren't checked.", "formation_energy_from_the_elements_in_mid_gap": {"VASP_eV": -1.28, "dft_eV": -1.32, "difference_as_percent": -2.7}, "search_by_charge": {"0": "It found no state more than 0.05 eV lower."}}}, "HSE06": {"method": {"name": "HSE06 supercell at one k-point, with the atoms relaxed from where r²SCAN+rVV10 left them after a search in PBEsol, and corrected for its size, with r²SCAN+rVV10's changes of energy in a larger supercell of 128 atoms", "program": "Our DFT code, after the semilocal runs in VASP 6.6.1, with our own scripts for the search, the relaxations and the size correction", "known_error": "As it's run here, against 18 measured levels of s and p elements on a site (13 in Si or Ge), this method was 0.08 eV off on average, or 9% of the gap (36% at worst), and mostly too high, where guessing mid-gap is 32% off. That passed our mark. The tests of the method as it's run here weren't blind: the calculation, and our rules for which values count, were refined after results on those cases had been seen, though nothing was fitted to them."}, "values": {"host_band_gap_eV": 2.32, "stable_charges": [0], "transition_levels": []}}, "DD-RSH-CAM": {"method": {"name": "DD-RSH-CAM supercell at one k-point, with the atoms relaxed from where r²SCAN+rVV10 left them after a search in PBEsol, and corrected for its size, with r²SCAN+rVV10's changes of energy in a larger supercell of 128 atoms", "program": "Our DFT code, after the semilocal runs in VASP 6.6.1, with our own scripts for the search, the relaxations and the size correction", "known_error": "As it's run here, against 16 measured levels of s and p elements on a site (13 in Si or Ge), this method was 0.10 eV off on average, or 10% of the gap (42% at worst), and mostly too high, where guessing mid-gap is 31% off. That passed our mark. It gave no value for 2 more. The tests of the method as it's run here weren't blind: the calculation, and our rules for which values count, were refined after results on those cases had been seen, though nothing was fitted to them."}, "values": {"host_band_gap_eV": 2.81, "stable_charges": [0], "transition_levels": []}}}, "agreement": "The functionals r²SCAN+rVV10, HSE06 and DD-RSH-CAM agree that this defect stays neutral, with no donor or acceptor level. These results aren't independent: the hybrids start from r²SCAN+rVV10's structures and spins, or from each other's, and try no other charge, and r²SCAN+rVV10 takes HSE06's band edges.", "formation_energy_from_the_elements_in_mid_gap": {"about": "The guest comes from its element at 0 K, and any atom that it replaces returns to its own, so no compound limits their chemical potentials. The Fermi level is in the middle of HSE06's gap, and each method has its own lowest charge there. The elements have r²SCAN's structures and magnetic orders in each method, but for weak moments and moves worth under 0.05 eV, and any change that r²SCAN found in a larger supercell is added in each. Unless it's noted otherwise, the r²SCAN and rev-vdW-DF2 values are VASP's, shifted by our DFT code's difference from it on single points in r²SCAN. The HSE06 value comes from the same code and supercells as its levels, with no dispersion forces. The rev-vdW-DF2 value comes from single points in VASP on r²SCAN's structures and spins, at each charge within 0.5 eV of the lowest in r²SCAN. HSE06's and rev-vdW-DF2's formation energies haven't been checked against measurements.", "r²SCAN+rVV10": {"program": "VASP, shifted towards our DFT code", "charge": 0, "energy_eV": -1.32}, "HSE06": {"program": "our DFT code", "charge": 0, "energy_eV": -0.98, "by_charge_with_fermi_level_at_valence_band_top_eV": {"0": -0.98}}, "rev-vdW-DF2": {"program": "VASP, shifted towards our DFT code", "charge": 0, "energy_eV": -1.07}, "agreement": {"on_the_sign": "they agree", "spread_eV": 0.34, "spread_as_percent_of_the_mean_size": 30}}, "explaining_quantities": {"about": "These are for the first supercell, and the charges that came out stable, except those whose energy is only an estimate. Each functional relaxes from the last one's structure, and stops once it's predicted to gain under 8 meV more (16 in r²SCAN, after its first step), so distances may be a few hundredths of an Å off its own minimum, or still the last one's. One k-point can split bonds that should be equal, by as much as 6% for a soft centre in a narrow gap, and so a splitting of that size doesn't show a real distortion. A guest's move off its site may be false too. Orbitals are Kohn–Sham ones at the supercell's one k-point, which misses the band edges, and count from that functional's own valence-band top with no correction for the cell's charge, so they aren't transition levels. The nearest atoms needn't all be bonded.", "host_band_edges_on_r²SCAN+rVV10's_structure_with_the_mean_potentials_aligned": {"r²SCAN+rVV10": {"valence_band_top_eV": 0.0, "conduction_band_bottom_eV": 1.84}, "HSE06": {"valence_band_top_eV": -0.28, "conduction_band_bottom_eV": 2.05}}, "host_static_permittivity_in_r²SCAN_principal_values": [10.3, 10.3, 10.3], "r²SCAN+rVV10": {"moments_and_shares": "within VASP's atomic spheres", "nearest_atoms_of_the_replaced_atom_Å": {"Te": [2.63, 2.63, 2.64, 2.64]}, "by_charge": {"0": {"no_atom_moved_in_this_functional": true, "nearest_atoms_Å": {"Te": [2.9, 2.9, 2.92, 2.93]}, "guest_off_its_site_Å": 0.1, "largest_move_of_a_host_atom_Å": 0.32, "the_cell's_moment_μB": 0, "highest_filled_orbital": {"eV": -0.09, "percent_on_the_guest": 1}, "lowest_empty_orbital": {"eV": 2.56, "percent_on_the_guest": 1}}}}, "HSE06": {"moments_and_shares": "Hirshfeld's and Voronoi's, in our DFT code", "nearest_atoms_of_the_replaced_atom_Å": {"Te": [2.63, 2.63, 2.64, 2.64]}, "by_charge": {"0": {"no_atom_moved_in_this_functional": true, "nearest_atoms_Å": {"Te": [2.9, 2.9, 2.92, 2.93]}, "guest_off_its_site_Å": 0.1, "largest_move_of_a_host_atom_Å": 0.32, "the_cell's_moment_μB": 0, "highest_filled_orbital": {"eV": -0.13, "percent_on_the_guest": 2}, "lowest_empty_orbital": {"eV": 3.11, "percent_on_the_guest": 1}}}}, "DD-RSH-CAM": {"moments_and_shares": "Hirshfeld's and Voronoi's, in our DFT code", "nearest_atoms_of_the_replaced_atom_Å": {"Te": [2.63, 2.63, 2.64, 2.64]}, "by_charge": {"0": {"nearest_atoms_Å": {"Te": [2.88, 2.88, 2.9, 2.91]}, "guest_off_its_site_Å": 0.11, "largest_move_of_a_host_atom_Å": 0.31, "the_cell's_moment_μB": 0, "highest_filled_orbital": {"eV": -0.13, "percent_on_the_guest": 2}, "lowest_empty_orbital": {"eV": 3.5, "percent_on_the_guest": 2}}}}}, "structure": {"host": {"relaxed_in": "r²SCAN+rVV10", "relaxed_by": "our DFT code", "cell": {"a": 6.081}, "sites": [["Zn", "4a", 0, 0, 0], ["Te", "4c", 0.25, 0.25, 0.25]], "starting_structure": "a measured one from the Crystallography Open Database"}, "defect_in_r²SCAN+rVV10": {"supercell_vectors_Å": [[9.122, 0.0, -9.122], [0.0, 9.122, -9.122], [9.122, 9.122, 0.0]], "the_16_nearest_atoms_from_the_guest_by_charge_Å": {"0": [["Te", -1.69, -1.6, 1.72], ["Te", 1.72, -1.6, -1.69], ["Te", -1.65, 1.77, -1.65], ["Te", 1.66, 1.75, 1.66], ["Zn", -3.07, -2.99, 0.0], ["Zn", 0.01, -2.99, -3.08], ["Zn", 3.1, -2.98, 0.03], ["Zn", 0.03, -2.98, 3.11], ["Zn", -3.06, 0.09, -3.06], ["Zn", 3.08, 0.1, 3.08], ["Zn", 3.1, 0.12, -3.07], ["Zn", -3.08, 0.12, 3.1], ["Zn", 0.03, 3.17, -3.05], ["Zn", -3.06, 3.17, 0.03], ["Zn", -0.01, 3.17, 3.08], ["Zn", 3.08, 3.17, 0.0]]}}}, "notes": {"on all the methods": ["Charges from +2 to −2 were calculated, in a supercell of 54 atoms whose images lie 12.9 Å apart. There, at one mean-value k-point, away from Γ, VASP relaxed 19 defect structures with PBEsol, and then, with r²SCAN+rVV10, the best at each charge that the defect held. A relaxation stops, often at its first step in the second functional, once it is predicted to gain under 4 meV more in the first or 8 meV in the second (16 after its first step), and that gain is counted. One that runs out of steps may have up to 50 meV left. The size correction (after Kumagai and Oba) uses a static permittivity of 10.3. Of the structures in PBEsol, 4 began from random distortions, at a charge of 0. Where PBEsol left other forms near the best there, the lowest few were relaxed in r²SCAN+rVV10 too. That stage found no clearly lower state that is counted.", "An electron that might trap itself beside it wasn't sought.", "Only the nearest neighbours are listed, so longer bonds may be left out.", "Every value leaves out spin–orbit coupling, which in r²SCAN+rVV10 narrows the host's gap by 0.27 eV (15%).", "The host was relaxed with its symmetry kept. On a coarser k-mesh that both codes took, VASP's gap with the supercell's PAW files differs from our DFT code's in HSE06 by −0.140 eV (−6.0%), and in DD-RSH-CAM by −0.109 eV (−3.9%). The conduction-band bottom is set by our DFT code's gap, so depths below it from VASP's cells would change by as much against VASP's own.", "DD-RSH-CAM's share of exact exchange comes from the electronic permittivity in r²SCAN, and wasn't made self-consistent. Fitted to the screening in the random-phase approximation on r²SCAN's bands, its inverse range is 1.19 Å⁻¹.", "The search can still miss a lower structure. In 91 settled defects of a random sample, twelve further random starting structures at each charge that they held lowered the least energy at some Fermi level by over 0.1 eV in 11, in r²SCAN's first supercell. The median of those falls was 0.4 eV (17% of the gap), and the largest 1.9 eV. Counting unstable charges too, 27 of 424 states fell by over 0.1 eV. This record's values include no such further random structures.", "To scale any error here, 0.1 eV is 4.3% of this crystal's gap in HSE06. The tests and other runs of ours that the methods' notes cite mostly used earlier builds of the programs."], "on r²SCAN+rVV10": ["Aligned by the mean electrostatic potential, HSE06's valence-band top lies 0.28 eV below r²SCAN+rVV10's, and its conduction-band bottom 0.21 eV above r²SCAN+rVV10's, whose gap is 1.84 eV with the supercell's settings. Unless it is said below, a deep level stays put while those edges move, so its depth changes by that edge's shift.", "With r²SCAN+rVV10, VASP also relaxed the states that are stable or nearly so in a larger supercell, of 128 atoms whose images lie 17.2 Å apart, and corrected them likewise. That changed their energies by −0.10 eV at 0. The results include those changes, while the structures are the first cell's. Any other charge takes the change of the nearest one that was repeated. Counting from the valence-band top, the first cell alone gave no level in the gap.", "The defect is neutral at every Fermi level, with no level in the gap.", "At a charge of 0, it has 4 Te at 2.90 to 2.93 Å, where Zn had 4 Te at 2.63 Å.", "The chemical potentials rest on energies at 0 K in r²SCAN+rVV10, by our DFT code, of the elements, the host and any competing phases, each relaxed within its symmetry and searched for lower magnetic states in small cells. Those phases were picked from lists of known and predicted crystals by earlier calculations and learned potentials' estimates, so one may have been missed. Unmeasured cells that seem to be only the host with a little of the guest weren't counted.", "The formation energy depends only on the difference between the two chemical potentials, and other pairs may give the same."], "on HSE06": ["Our DFT code then relaxed the perfect cell and one of the defect's structures in HSE06, on the same lattice but without dispersion forces. The perfect cell's atoms hardly moved. The valence-band top is the perfect cell's highest level, moved by HSE06's step from its k-point to the true top, and the gap of 2.3 eV is HSE06's by our DFT code.", "At each structure's end our DFT code searched for a lower electronic state, with the net spin free. The atoms were held in that search, so it can miss a state that is lower only once they have moved. For the states that count it found none more than 0.03 eV lower.", "With r²SCAN+rVV10, VASP also relaxed the states that are stable or nearly so in a larger supercell, of 128 atoms whose images lie 17.2 Å apart, and corrected them likewise. That changed their energies by −0.10 eV at 0. HSE06 wasn't run in that cell, and its energies at those charges are given the same changes. Any other charge takes the change of the nearest one that was repeated.", "The defect is neutral at every Fermi level, with no level found in the gap. No positive state was found to be stable in the gap. No negative state was found to be stable in the gap.", "Counting from the valence-band top, the study from r²SCAN+rVV10's energies, in the same gap, has no level in the gap.", "At a charge of 0, it has 4 Te at 2.90 to 2.93 Å, where Zn had 4 Te at 2.63 Å.", "The defect's own relaxation in HSE06 gained 0.00 eV at 0."], "on DD-RSH-CAM": ["Our DFT code then relaxed the perfect cell and one of the defect's structures in DD-RSH-CAM, on the same lattice but without dispersion forces. The perfect cell's atoms hardly moved. The valence-band top is the perfect cell's highest level, moved by DD-RSH-CAM's step from its k-point to the true top, and the gap of 2.8 eV is DD-RSH-CAM's by our DFT code. DD-RSH-CAM's share of exact exchange falls from 100% at short range to 13% at long range, which is the inverse of the crystal's electronic permittivity, and is half way between at 0.4 Å.", "At each structure's end our DFT code searched for a lower electronic state, with the net spin free. The atoms were held in that search, so it can miss a state that is lower only once they have moved. For the states that count it found none more than 0.03 eV lower.", "With r²SCAN+rVV10, VASP also relaxed the states that are stable or nearly so in a larger supercell, of 128 atoms whose images lie 17.2 Å apart, and corrected them likewise. That changed their energies by −0.10 eV at 0. DD-RSH-CAM wasn't run in that cell, and its energies at those charges are given the same changes. Any other charge takes the change of the nearest one that was repeated.", "The defect is neutral at every Fermi level, with no level found in the gap. No positive state was found to be stable in the gap. No negative state was found to be stable in the gap.", "Counting from the valence-band top, the study from r²SCAN+rVV10's energies, in HSE06's gap of 2.3 eV, has no level in the gap.", "At a charge of 0, it has 4 Te at 2.88 to 2.91 Å, where Zn had 4 Te at 2.63 Å.", "The defect's own relaxation in DD-RSH-CAM gained 0.01 eV at 0."]}, "run_times": ["HSE06 single point, with a search for lower states, in our DFT code (54 atoms): 269 s on 8 vCPUs (AMD EPYC).", "HSE06 relaxation, with a search for lower states, in our DFT code, 2 runs (54 atoms): 138 to 207 s each on 8 vCPUs (AMD EPYC).", "HSE06 band edges of the host in our DFT code (2 atoms): 6 s on 16 vCPUs (AMD EPYC).", "DD-RSH-CAM single point, with a search for lower states, in our DFT code (54 atoms): 371 s on 8 vCPUs (AMD EPYC).", "DD-RSH-CAM relaxation, with a search for lower states, in our DFT code, 2 runs (54 atoms): 108 to 383 s each on 8 vCPUs (AMD EPYC).", "DD-RSH-CAM band edges of the host in our DFT code (2 atoms): 7 s on 16 vCPUs (AMD EPYC).", "HSE06 single point of a reference in our DFT code, 2 runs (1 to 2 atoms): 12 to 15 s each on 8 vCPUs (AMD EPYC).", "r²SCAN+rVV10 single point, with a search for lower states, in our DFT code, 2 runs (54 atoms): 42 to 56 s each on 8 vCPUs (AMD EPYC).", "r²SCAN+rVV10 single point of a reference in our DFT code, 2 runs (1 to 2 atoms): 6 to 8 s each on 8 vCPUs (AMD EPYC, Intel Xeon)."]}